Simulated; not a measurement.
{"formula": "C8H8I2", "space_group": "P2_1/c", "property": "band gap", "method": {"name": "HSE06, without phonons or spin–orbit coupling, but for the values that name the coupling", "program": "dft", "known_error": ""}, "notes": ["HSE06's band edges were sought on its k-mesh, at points where the ground state's bands lie at or near their edges, and where its own levels pointed to a narrower gap. So a place that symmetry doesn't fix is usually taken from those bands, and is only rough.", "The change that spin–orbit coupling makes to the gap is from HSE06 made self-consistent with it.", "Coordinates of k are in the reciprocal axes of the conventional cell."], "structure": {"cell": {"a": 9.068, "b": 4.53, "c": 11.217, "beta": 100.38}, "sites": [["C", "4e", 0.0164, 0.1934, 0.0977], ["C", "4e", 0.1249, 0.6543, 0.4745], ["C", "4e", 0.1397, 0.0418, 0.0722], ["C", "4e", 0.2551, 0.6761, 0.9498], ["H", "4e", 0.0299, 0.1528, 0.6732], ["H", "4e", 0.2492, 0.0757, 0.1281], ["H", "4e", 0.2248, 0.027, 0.3999], ["H", "4e", 0.34, 0.6361, 0.0299], ["I", "4e", 0.3816, 0.5795, 0.3305]], "relaxed_in": "r²SCAN+rVV10", "starting_structure": "a measured one from the Crystallography Open Database"}, "values": {"band_gap_eV": 3.38, "gap_type": "indirect", "valence_top_at": "zone-boundary point k = (0.5, 0.5, −0.5)", "conduction_bottom_at": "Γ", "least_direct_gap_eV": 3.46, "least_direct_gap_at": "near k = (0.12, 0, 0.19)", "band_gap_with_spin_orbit_eV": 3.23, "least_direct_gap_with_spin_orbit_eV": 3.39}, "ground_state": {"method": "r²SCAN+rVV10", "program": "dft", "energy_above_hull_meV_per_atom": 130, "band_gap_eV": 2.74, "band_gap_with_spin_orbit_eV": 2.59, "magnetic_order": "none"}, "run_times": {"this_property": ["HSE06 single point with band energies, 2 runs (36 atoms): 19 s (12 k-points, bands at 2 k-points) and 21 s (30 k-points, bands at 9 k-points) on 16 vCPUs.", "HSE06+SOC single point with band energies (36 atoms, 12 k-points, bands at 2 k-points): 95 s on 32 vCPUs (Intel Xeon).", "Together these used 61 vCPU-minutes."]}}